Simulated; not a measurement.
{"formula": "Ac2CuO4", "space_group": "I4/mmm", "property": "refractive index and optical absorption", "method": {"name": "r²SCAN by independent particles, moved to HSE06's gap, without excitons, local fields, phonons or spin–orbit coupling", "program": "dft", "known_error": "We have no test on magnets, and in our tests on 54 other crystals with direct gaps over 1.2 eV, it missed the refractive index measured below the gap by 3% on average."}, "notes": ["The onsets share the error of HSE06's gap. In our tests on nine magnetic oxides of copper, HSE06's gap was always wider than the measured one, by 1.4 eV on average.", "The remaining notes are on the crystal's structure and ground state.", "r²SCAN can choose the wrong magnetic order, or give one to a crystal that really has none."], "caution": "Some of these results are doubtful; see the notes after them.", "values": {"refractive_index_at_long_wavelengths": 2.3, "electronic_permittivity": 5.3, "refractive_index_at_589_nm": 2.69, "refractive_index_at_589_nm_by_polarisation": {"across c": 2.9, "along c": 2.2}, "birefringence_at_long_wavelengths": 0.447, "birefringence_at_589_nm": 0.703, "abbe_number": null, "onset_of_direct_absorption_at_1_per_μm_eV": 2.15, "onset_above_band_gap_eV": 0.41, "onset_of_direct_absorption_at_10_per_μm_eV": 2.75, "direct_absorption_at_589_nm_per_μm": 0, "efficiency_of_an_ideal_solar_cell_0.5_μm_thick_by_direct_absorption_percent": 14.8}, "structure": {"cell": {"a": 4.085, "c": 13.228}, "sites": [["Cu", "2a", 0, 0, 0], ["Ac", "4e", 0, 0, 0.3527], ["O", "4c", 0, 0.5, 0], ["O", "4d", 0, 0.5, 0.25]], "relaxed_in": "r²SCAN", "starting_structure": "a calculated one, made by putting other elements into a structure from the Materials Project or the Crystallography Open Database and relaxing it with the learned potential PET-OMat"}, "ground_state": {"method": "r²SCAN", "program": "dft", "energy_above_hull_meV_per_atom": 36, "magnetic_order": "antiferromagnetic"}, "notes_on_the_results": {"notes": ["Every transition is moved up by 1.73 eV, which makes the least direct gap 2.11 eV, as in HSE06. The band gap in HSE06 is 1.75 eV, and without phonons nothing is absorbed between the two.", "The transition across r²SCAN's least direct gap is forbidden or nearly so: its Kane energy 2|p|²/m is under 0.01 eV. The first transition at that point whose mean Kane energy is 1 eV or more lies 2.78 eV higher.", "Some polarisation reaches 1 per μm at 2.11 eV, and at 2.26 eV all of them do, a spread of 0.15 eV. By axis, it is first reached at 2.26 eV across c and 2.11 eV along c.", "Up to 9 eV, the mean ε₂, smoothed by 0.1 eV, has peaks of 9.6 at 2.9 eV and 2.6 at 7.3 eV.", "The mean index rises by 0.4101 from 656 to 486 nm, for an Abbe number of 4.1, which doesn't count, since the crystal absorbs at or near those wavelengths.", "Sunlight (AM1.5G) offers 21.2 mA/cm² above the band gap of 1.75 eV, of which a film 500 nm thick on a mirror, with no reflection at its front, absorbs 11.3 by direct transitions. With only the radiative loss of a perfect absorber with that gap, a film's efficiency would be 14.8%. With so indirect a gap a real film also absorbs with a phonon's help, as silicon does, and could be far more efficient. That is as uncertain as the absorption near the edge.", "The shift exceeds the gap that it corrects, so the strength of the absorption near the edge is uncertain. Where that absorption is strong, the index is uncertain too, even at long wavelengths. In a magnet one shift for all transitions is crude, and those within an ion's own shell, which colour many such crystals, are missing.", "The order of its spins splits polarisations that the given structure makes alike, so the spread of the onsets is unsure, and the birefringence may owe something to that order.", "The remaining notes are on the crystal's structure and ground state.", "The crystal lies 36 meV per atom above another structure of this formula, one from our own calculations in space group I4/mmm too but with its atoms arranged differently.", "Without a U, the gap in r²SCAN of a compound with moments on an open d shell can be several times too narrow."]}, "run_times": {"this_property": ["HSE06 single point with band energies (14 atoms, 36 k-points, bands at 10 k-points, spin-polarised): 63 s on 32 vCPUs (Intel Xeon).", "r²SCAN single point with independent-particle optics, 2 runs (14 atoms, 420 k-points, spin-polarised): 65 s (1 k-point for the optics, 65 empty bands) and 27 min (94 empty bands, k·p interpolation between the k-points) on 16 vCPUs (Intel Xeon).", "Together these used 8.0 vCPU-hours."]}}